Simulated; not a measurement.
{"formula": "Sr2AlGeP", "space_group": "P2_1/m", "property": "point defect", "of": {"defect": "O on P's site"}, "method": {"name": "r²SCAN+rVV10 supercell at one k-point, searched from several starting structures in PBEsol, corrected for its size, and set against HSE06's band edges", "program": "VASP 6.6.1, with our DFT code for the band edges and the permittivity, and pydefect 0.10.1 for the correction"}, "notes": ["Charges from +1 to −1 were calculated, in a supercell of 50 atoms whose images lie 10.9 Å apart. There, at one mean-value k-point, away from Γ, VASP relaxed nine defect structures with PBEsol, and then, with r²SCAN+rVV10, the best at each charge that the defect held. A relaxation stops, often at its first step in the second functional, once it is predicted to gain under 4 meV more in the first or 8 meV in the second, and that gain is counted. One that runs out of steps may have up to 50 meV left. The size correction (after Kumagai and Oba) uses a static permittivity of 17 to 22 by axis.", "O₂ is taken as no richer than at 1000 K and 1 bar, and all else is at 0 K.", "Only the nearest neighbours are listed, so longer bonds may be left out."], "caution": "Some of these results are doubtful; see the notes after them.", "values": {"host_band_gap_eV": 0.68, "stable_charges": [1, 0], "transition_levels": [{"charges": "+1/0", "above_valence_band_eV": 0.67, "below_conduction_band_eV": 0.02, "kind": "shallow donor"}], "formation_energy_with_fermi_level_at_valence_band_top_eV": {"+1": 0.12, "0": 0.79}, "formation_energy_with_fermi_level_in_mid_gap_eV": 0.46, "growth_for_these_energies": {"favours_the_defect": "most", "chemical_potentials_from_elements_at_0_K_eV": {"O": -5.56, "P": -2.02}, "in_equilibrium_with": ["the phases into which the crystal would decompose, in its place", "solid Sr₃Al₂Ge₂ from the Materials Project", "solid Sr₃AlP₃ (structure by analogy)", "solid SrGe from the Materials Project", "solid SrAlGe (structure by analogy)", "solid Sr₂Al₆O₁₁ from the Materials Project"]}}, "structure": {"cell": {"a": 7.521, "b": 4.246, "c": 9.296, "beta": 107.16}, "sites": [["Sr", "2e", 0.176, 0.25, 0.4004], ["Sr", "2e", 0.2295, 0.25, 0.9625], ["Al", "2e", 0.5078, 0.25, 0.7311], ["Ge", "2e", 0.6812, 0.25, 0.3031], ["P", "2e", 0.8235, 0.25, 0.8238]], "relaxed_in": "r²SCAN+rVV10", "starting_structure": "a calculated one from the Alexandria database"}, "ground_state": {"method": "r²SCAN+rVV10", "program": "our DFT code", "energy_above_hull_meV_per_atom": 47, "magnetic_order": "none"}, "notes_on_the_results": {"notes": ["Aligned by the mean electrostatic potential, HSE06's valence-band top lies 0.20 eV below r²SCAN+rVV10's, and its conduction-band bottom 0.09 eV above r²SCAN+rVV10's, whose gap is 0.40 eV with the supercell's settings. Unless it is said below, a deep level stays put while those edges move, so its depth changes by that edge's shift.", "The level (+1/0) is shallow: no deeper state of its electron was found by a search that began in PBEsol, and a hydrogen-like model with a calculated band mass of 0.44 free-electron masses binds it by roughly 0.016 eV.", "At a charge of +1, it has 1 Al at 1.79 Å and 5 Sr at 2.73 to 3.13 Å, where P had 1 Al at 2.27 Å and 5 Sr at 2.94 to 3.01 Å, and lies 0.3 Å off the site.", "These energies put the crystal 47 meV per atom above its competing phases of other formulas, so it is taken as level with them, which narrows the chemical potentials' range or fixes them.", "At a charge of −1 the extra electrons spread widely from each of the search's usual starting structures that settled in PBEsol, whose conduction band lies too low. So three distorted starting structures were relaxed again at a k-point where that band lies 0.36 eV higher. None gave a settled structure with those electrons localised in the gap. A DX centre isn't ruled out.", "The remaining notes are on the crystal's structure and ground state.", "In r²SCAN+rVV10, a gap as narrow as this crystal's is often half the real one, or less."], "on_the_method": {"known_error": "Twenty donors' levels were 0.15 eV from measured ones on average, but the seven deeper than 0.1 eV were 0.4 off and the worst 1.4; formation energies were 0.5 eV off for Schottky and Frenkel pairs, nearly all in halides, and a like calculation of neutral oxygen vacancies was 0.8 eV off."}}, "run_times": {"this_property": ["Our DFT code, r²SCAN single point, 2 runs (10 atoms): 9 s (36 k-points) and 24 s (144 k-points) on 4 vCPUs (AMD EPYC).", "Our DFT code, r²SCAN single point with band energies (10 atoms, 84 k-points, bands at 142 k-points): 16 s on 16 vCPUs (AMD EPYC).", "Our DFT code, r²SCAN single point with band energies, 3 runs (10 atoms, 84 k-points): from 18 s to 19 s (both of those: bands at 30 k-points) on 4 vCPUs (AMD EPYC), summing to 55 s.", "Our DFT code, HSE06 single point with band energies (10 atoms, 48 k-points, bands at 4 k-points): 1.9 min on 16 vCPUs (Intel Xeon).", "Our DFT code, r²SCAN single point with band energies (10 atoms, 72 k-points, bands at 4 k-points): 12 s on 4 vCPUs (Intel Xeon).", "Our DFT code, r²SCAN DFPT Γ-point phonons, permittivity and Born charges with their ground state (10 atoms, 84 k-points, 360-point k-mesh for the density and further k-points of its own for the field's response): 4.4 min on 16 vCPUs (Intel Xeon).", "pydefect, finite-size charge corrections, 8 runs: 2 to 4 s each on 4 vCPUs, summing to 18 s.", "Its runs, timed or not, include those on the perfect crystal, and any on an element, but not those behind its hull of competing phases."]}}